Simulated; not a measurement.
{"formula": "C22H28N2NiO10", "space_group": "P-1", "property": "Bader charges", "method": {"name": "r²SCAN+rVV10, with Bader's analysis of the density", "program": "our DFT code", "known_error": "In our tests on over 100 crystals, our DFT code's and VASP's mean charges of an element differed by 0.01 e in the median, and by about 0.3 e at most, in perchlorates, where our DFT code's match a calculation with all the electrons."}, "notes": ["Sites are numbered by element in the order of the structure's list, and are given only where an element's atoms differ by 0.05 e or more.", "A Bader charge is not an oxidation state: in a salt it's usually smaller, and in an alloy it also counts how the atoms share the space.", "Our own script averages the atoms' charges, and gives any maximum of the density on a bond between two like atoms of a non-metal or metalloid to those atoms.", "The remaining notes are on the crystal's structure and ground state.", "Without a U, the gap in r²SCAN+rVV10 of a compound with moments on an open d shell can be several times too narrow.", "r²SCAN+rVV10 can choose the wrong magnetic order, or give one to a crystal that really has none."], "caution": "The crystal's structure or ground state is in some doubt; see the notes after the results.", "structure": {"cell": {"a": 7.044, "b": 8.67, "c": 10.092, "alpha": 79.69, "beta": 74.41, "gamma": 69.59}, "sites": [["N", "2i", 0.0938, 0.2189, 0.937], ["H", "2i", 0.0329, 0.9012, 0.3832], ["H", "2i", 0.1396, 0.7072, 0.6895], ["H", "2i", 0.1351, 0.2777, 0.427], ["H", "2i", 0.2008, 0.7298, 0.1948], ["H", "2i", 0.1776, -0.0056, 0.5276], ["H", "2i", 0.1862, 0.9457, 0.7539], ["H", "2i", 0.3056, 0.4961, 0.3663], ["H", "2i", 0.3607, 0.5605, 0.8541], ["H", "2i", 0.364, 0.9286, 0.3124], ["H", "2i", 0.3614, 0.898, 0.8372], ["H", "2i", 0.3697, 0.2089, 0.6], ["H", "2i", 0.4625, 0.3157, 0.0267], ["H", "2i", 0.4609, 0.7639, 0.5614], ["H", "2i", 0.5175, 0.6297, 0.4316], ["Ni", "1a", 0, 0, 0], ["C", "2i", 0.0343, 0.351, 0.8439], ["C", "2i", 0.0663, 0.6114, 0.7124], ["C", "2i", 0.0877, 0.3797, 0.3507], ["C", "2i", 0.1266, 0.6349, 0.2206], ["C", "2i", 0.1311, 0.4775, 0.8105], ["C", "2i", 0.1843, 0.5036, 0.316], ["C", "2i", 0.2413, 0.2122, 0.9986], ["C", "2i", 0.2887, 0.4638, 0.8773], ["C", "2i", 0.2927, 0.0671, 0.1036], ["C", "2i", 0.3437, 0.3312, 0.9718], ["C", "2i", 0.4905, 0.757, 0.4501], ["O", "2i", 0.116, 0.0549, 0.6106], ["O", "2i", 0.204, 0.9601, 0.1159], ["O", "2i", 0.2289, 0.8826, 0.8392], ["O", "2i", 0.3147, 0.8668, 0.4001], ["O", "2i", 0.4174, 0.0577, 0.1756]], "relaxed_in": "r²SCAN+rVV10", "starting_structure": "a measured one from the Crystallography Open Database"}, "values": {"mean_charges_e": {"N": -1.29, "H": 0.27, "Ni": 1.32, "C": 0.28, "O": -1.25}, "charges_of_unlike_sites_e": {"H1": 0.62, "H2": 0.07, "H3": 0.09, "H4": 0.14, "H5": 0.63, "H6": 0.64, "H7": 0.04, "H8": 0.09, "H9": 0.64, "H10": 0.64, "H11": 0.06, "H12": 0.09, "H13": 0.02, "H14": 0.01, "C1": 0.49, "C2": -0.04, "C3": -0.03, "C4": -0.03, "C5": -0.01, "C6": -0.04, "C7": 0.57, "C8": -0.03, "C9": 1.73, "C10": 0.0, "C11": 0.47, "O1": -1.25, "O2": -1.24, "O3": -1.26, "O4": -1.21, "O5": -1.27}, "mean_basin_volumes_Å3": {"N": 12.9, "H": 4.8, "Ni": 9.2, "C": 9.8, "O": 16.4}}, "ground_state": {"method": "r²SCAN+rVV10", "program": "our DFT code", "energy_above_hull_meV_per_atom": 139, "magnetic_order": "ferromagnetic", "kind_of_order_is_decided_in_this_method": false}, "notes_on_the_results": {"notes": ["The remaining notes are on the crystal's structure and ground state.", "Its volume ends 10% smaller and its cell's c ends 6% shorter than in the measured structure from which it began. The calculation leaves out thermal and zero-point expansion.", "The magnetic order is undecided, since the lowest states are too close to rank with confidence. The spins lie 7.0 Å or more apart and hardly couple, so they would be paramagnetic at all but the lowest temperatures.", "The gap depends on the order: in r²SCAN+rVV10 and on the same k-points, another state, with opposed spins and no net moment, has a gap that is 0.06 eV wider."]}, "run_times": {"this_property": ["Our DFT code, r²SCAN+rVV10 single point with Bader charges (63 atoms, 80 k-points, spin-polarised): 2.2 min on 16 vCPUs (Intel Xeon)."]}}